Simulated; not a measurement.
{"formula": "In3AsP2", "space_group": "Cc", "property": "point defect", "of": {"defect": "Se on P's site", "site": ["P", "4a", 0.3825, 0.417, 0.1282]}, "method": {"name": "DD-RSH-CAM supercell at one k-point, with the atoms held where r²SCAN+rVV10 left them after a search in PBEsol, and corrected for its size", "program": "VASP 6.6.1, with our DFT code for the band gap and the permittivities, and pydefect 0.10.1 for the correction", "known_error": "Seventeen donors' levels were 0.19 eV from measured ones on average, but the six deeper than 0.1 eV were 0.4 off and the worst 1.7."}, "notes": ["Only the nearest neighbours are listed, so longer bonds may be left out.", "A shallow level's depth isn't the hybrid's own, since the model takes its mass and permittivity from the study in r²SCAN."], "caution": "Some of these results are doubtful; see the notes after them.", "values": {"host_band_gap_eV": 1.12, "stable_charges": [1, 0], "transition_levels": [{"charges": "+1/0", "above_valence_band_eV": 1.12, "below_conduction_band_eV": 0.0, "kind": "shallow donor"}]}, "structure": {"cell": {"a": 7.286, "b": 12.624, "c": 7.284, "beta": 109.45}, "sites": [["In", "4a", 0, 0.083, 0], ["In", "4a", 0.0097, 0.2459, 0.5008], ["In", "4a", 0.0118, 0.4124, 0.0086], ["As", "4a", 0.3821, 0.0842, 0.1275], ["P", "4a", 0.3819, 0.2517, 0.6285], ["P", "4a", 0.3825, 0.417, 0.1282]], "relaxed_in": "r²SCAN+rVV10", "starting_structure": "a calculated one from the Alexandria database"}, "ground_state": {"method": "r²SCAN+rVV10", "program": "our DFT code", "energy_above_hull_meV_per_atom": 2, "magnetic_order": "none"}, "notes_on_the_results": {"notes": ["Charges from +3 to −1 were calculated, in a supercell of 48 atoms whose images lie 11.1 Å apart. There, at one mean-value k-point, away from Γ, VASP relaxed 17 defect structures with PBEsol, and then, with r²SCAN+rVV10, the best at each charge that the defect held. A relaxation stops, often at its first step in the second functional, once it is predicted to gain under 4 meV more in the first or 8 meV in the second, and that gain is counted. One that runs out of steps may have up to 50 meV left. The size correction (after Kumagai and Oba) uses a static permittivity of 13.4. Of two sites it is on the one that is lowest at a charge of +1, by 0.00 eV in PBEsol. Its other charges were started only there, and on another site its levels may differ.", "VASP then ran DD-RSH-CAM on two of the defect's structures and on the perfect cell, with the atoms held. Those are the states that were stable in r²SCAN or might become so, and the hybrid hasn't tested any other charge. The valence-band top is the perfect cell's highest level, moved by r²SCAN's step from its k-point to the true top, and the gap of 1.1 eV is DD-RSH-CAM's by our DFT code. DD-RSH-CAM's share of exact exchange falls from 100% at short range to 10% at long range, which is the inverse of the crystal's electronic permittivity, and is half way between at 0.4 Å.", "As the Fermi level rises through the gap, the defect's charge goes from +1 to 0. (+1/0) is shallow: no deeper state of its electron was found, and a hydrogen-like model with a calculated band mass of 0.077 free-electron masses binds it by under 0.01 eV. No negative state was found to be stable in the gap.", "Counting from the valence-band top, the study from r²SCAN+rVV10's energies, in HSE06's gap of 1.1 eV, has (+1/0) shallow, under 0.01 eV from the conduction-band bottom by a hydrogen-like model.", "At a charge of +1, it has 4 In at 2.71 Å, where P had 4 In at 2.55 Å.", "In DD-RSH-CAM some of the charge is in a band at a charge of 0, so that state is left out.", "At a charge of −1 the extra electrons spread widely from each of the search's usual starting structures that settled in PBEsol, whose conduction band lies too low. So four distorted starting structures were relaxed again at a k-point where that band lies 0.20 eV higher. The lowest structure that kept those electrons localised was relaxed in r²SCAN+rVV10 at the usual k-point, and kept them there too.", "These further numbers aren't settled. A state at a charge of 0 isn't counted, since some of the charge is in a band. If it is counted, then by DD-RSH-CAM's own states, at +1 and 0, (+1/0) lies 0.84 eV inside the conduction band. The energy of so spread an electron depends on the cell. At its one k-point, the perfect crystal's lowest empty level lies 1.22 eV above the conduction-band bottom, and the electron gains up to 0.16 eV by exchange with itself.", "The remaining notes are on the crystal's structure and ground state.", "At its size, the gap in r²SCAN+rVV10 is typically 20 to 40% too narrow, by our tests, and can be under half the real one."]}, "run_times": {"this_property": ["Our DFT code, r²SCAN DFPT permittivity and Born charges with their ground state (12 atoms, 5×5×5 k-mesh, further k-points of its own for the field's response): 3.8 min on 16 vCPUs (Intel Xeon).", "Our DFT code, RPA@r²SCAN dielectric matrix at one q-point with its ground state (12 atoms, 3 k-points, 1,318 empty bands, 150 eV screening cutoff): 2.4 min on 16 vCPUs (AMD EPYC).", "Our DFT code, DD-RSH-CAM single point (12 atoms, 60 k-points): 2.2 min on 16 vCPUs (AMD EPYC).", "Our DFT code, r²SCAN single point, 2 runs (12 atoms): 7 s (36 k-points) and 27 s (5×5×5 k-mesh) on 4 vCPUs.", "Our DFT code, r²SCAN single point with band energies, 2 runs (12 atoms): 12 s (4×4×4 k-mesh, bands at 4 k-points) and 39 s (80 k-points, bands at 129 k-points) on 4 vCPUs.", "Our DFT code, r²SCAN single point with band energies (12 atoms, 80 k-points, bands at 5 k-points): 8 s on 16 vCPUs (Intel Xeon).", "Our DFT code, HSE06 single point (12 atoms, 60 k-points): 3.5 min on 16 vCPUs (Intel Xeon).", "Our DFT code, r²SCAN DFPT Γ-point phonons, permittivity and Born charges with their ground state (12 atoms, 5×5×5 k-mesh, further k-points of its own for the field's response): 2.0 min on 16 vCPUs (AMD EPYC).", "pydefect, finite-size charge corrections, 19 runs: 1 to 3 s each on 4 vCPUs, summing to 38 s.", "Its runs, timed or not, include those on the perfect crystal, and the semilocal search for the defect's structures."]}}